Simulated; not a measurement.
{"formula": "Ta2Fe7", "space_group": "Fmmm", "property": "plasma frequency and Fermi velocity", "method": {"name": "r²SCAN", "program": "The DFT code and BoltzTraP2 26.3.1", "known_error": "In our tests on 28 metals, its plasma frequencies missed the measured ones by 13% in the median and were mostly too high, most of all in the magnets Fe and FeSn, at 1.7 and 2.6 times the measured."}, "notes": ["BoltzTraP2 interpolated the bands from 3763 irreducible k-points. The sums over the Fermi surface are at 300 K, without spin–orbit coupling. The plasma frequency is Drude's, unscreened. All electrons are taken to have one mean free path λ, which isn't calculated. Correlations that make electrons heavier are left out.", "These are the figures of the magnetic order that is given, and can change much with that order.", "The remaining notes are on the crystal's structure and ground state.", "r²SCAN puts the magnetic metals Cr, Fe and Co too low in energy beside many of their compounds, so one that has been made can seem unstable, most of all where that element is among its competing phases.", "r²SCAN can give a metal moments that are too large, or that the real one lacks, and can choose the wrong order."], "values": {"plasma_frequency_eV": 2.81, "rms_fermi_velocity_1e5_m_per_s": 2.84, "resistivity_times_mean_free_path_1e-16_ohm_m2": 20.0, "lowest_plasma_frequency_eV": 2.19, "highest_plasma_frequency_eV": 3.19, "resistivity_times_mean_free_path_along_best_axis_1e-16_ohm_m2": 17.1, "resistivity_times_mean_free_path_along_worst_axis_1e-16_ohm_m2": 29.9, "spin_polarisation_of_current_percent": 51}, "structure": {"cell": {"a": 4.66, "b": 8.252, "c": 12.07}, "sites": [["Ta", "8i", 0, 0, 0.3714], ["Fe", "4a", 0, 0, 0], ["Fe", "8e", 0.25, 0.25, 0], ["Fe", "16m", 0, 0.1627, 0.1747]], "relaxed_in": "r²SCAN", "starting_structure": "a calculated one, made by putting other elements into a structure from the Materials Project or the Crystallography Open Database and relaxing it with the learned potential PET-OMat"}, "ground_state": {"method": "r²SCAN", "program": "dft", "energy_above_hull_meV_per_atom": 23, "magnetic_order": "ferrimagnetic"}, "notes_on_the_results": {"notes": ["The plasma frequency is 3.19 eV along c, 2.95 along a and 2.19 along b, with a root mean square of 2.81.", "The resistivity times λ is 17.1 × 10⁻¹⁶ Ω m² along a, 17.3 along c and 29.9 along b, with a harmonic mean of 20.0.", "The mean plasma frequency is 2.44 eV for the majority spin and 1.39 eV for the minority spin, which add in squares. In these sums the two spins have 0.22 and 0.27 states per eV and atom, with root-mean-square velocities of 3.69 and 1.89 × 10⁵ m/s. With one relaxation time, the current's spin polarisation is 51%, in favour of the majority spin.", "The remaining notes are on the crystal's structure and ground state.", "The crystal's relaxation began in space group C2/m with 9 atoms in the primitive cell, and ended within 0.03 Å of the higher symmetry of space group Fmmm."]}, "run_times": {"this_property": ["r²SCAN single point with band energies, 18 runs (9 atoms, 756 k-points, spin-polarised): from 22 s to 36 s (both of those: bands at 320 k-points) on 16 vCPUs (AMD EPYC), summing to 9.2 min.", "BoltzTraP2, band interpolation and Boltzmann transport, 3 runs (9 atoms): from 6 s (13 bands, 196 irreducible k-points) to 16 s (14 bands, 1,482 irreducible k-points) on 4 vCPUs (AMD EPYC), summing to 28 s.", "BoltzTraP2, band interpolation and Boltzmann transport (9 atoms, 14 bands, 3,763 irreducible k-points): 68 s on 32 vCPUs (AMD EPYC).", "Together these used 3.1 vCPU-hours."]}}